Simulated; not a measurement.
{"formula": "InTa2S4", "space_group": "Imm2", "property": "relaxed structure and formation energy", "method": {"name": "r²SCAN", "program": "dft", "known_error": "On compounds other than oxides and halides in our tests, it missed measured formation enthalpies by 0.06 eV per atom and volumes by 1.6% on average. Its competing phases and elements may have used any of our builds. Put on one zero, their energies agreed within 0.13 meV per atom in nine of ten, but about one magnetic run in fifty ended in another state."}, "notes": ["A learned potential took the relaxation's first steps, and DFT finished it. No distortion of lower symmetry was looked for, except any that an order of spins or orbitals brings, so the crystal may be unstable against one.", "The values with spin–orbit coupling rest on a further run, with no atom moved. All the others leave it out.", "The hull is built from a list of measured and predicted phases of these elements, in the same method. Most of those were relaxed by a learned potential and then loosely by DFT, which in a few left the potential's cell as it was.", "In our tests the cohesive energies of 22 transition metals missed by 0.4 eV per atom on average, and a compound carries its elements' errors in proportion.", "The states at the Fermi level are averaged over about 0.1 eV.", "A label such as S1 counts that element's sites, in the structure's order.", "The formation energy is relative to tetragonal In, bcc Ta and orthorhombic S₈.", "Our list of phases has no other structure of this formula, so none was compared.", "The relaxed crystal is itself among the listed phases, one from the Materials Project."], "structure": {"cell": {"a": 3.349, "b": 15.985, "c": 5.794}, "sites": [["In", "2a", 0, 0, 0], ["Ta", "4d", 0, 0.2505, 0.0315], ["S", "4d", 0, 0.153, 0.698], ["S", "4d", 0, 0.3464, 0.6982]], "relaxed_in": "r²SCAN", "before_relaxation": {"source": "a calculated one from the Materials Project", "space_group": "Imm2", "cell": {"a": 3.352, "b": 15.994, "c": 5.796}, "sites": [["In", "2a", 0, 0, 0], ["Ta", "4d", 0, 0.2505, 0.0295], ["S", "4d", 0, 0.1531, 0.696], ["S", "4d", 0, 0.3464, 0.6959]]}}, "values": {"formation_energy_eV_per_atom": -1.107, "energy_above_hull_meV_per_atom": 1, "cohesive_energy_eV_per_atom": 5.41, "band_gap_eV": 0.0, "states_at_fermi_level_per_eV_per_atom": 0.32, "unenhanced_sommerfeld_coefficient_mJ_per_K2_per_mol_of_atoms": 0.74, "density_g_per_cm3": 6.48, "volume_Å3_per_atom": 22.16, "magnetic_order": "none", "formation_energy_with_spin_orbit_eV_per_atom": -1.101, "band_gap_with_spin_orbit_eV": 0.0, "states_at_fermi_level_with_spin_orbit_per_eV_per_atom": 0.31, "dimensions_of_bonding": 3, "is_polar": true, "nearest_neighbours_Å": {"Ta–S": 2.47, "In–S": 3.01}, "neighbours": {"In": "6 S (2 at 3.01 and 4 at 3.19 Å) and 2 In at 3.35 Å", "Ta": "6 S (3 at 2.47 and 3 at 2.48 Å) and 6 Ta at 3.35 Å [TaS₆ trigonal prism]", "S1": "3 Ta (2 at 2.47 and 1 at 2.48 Å) and 1 In at 3.01 Å", "S2": "3 Ta (1 at 2.47 and 2 at 2.48 Å) and 2 In at 3.19 Å"}, "lowest_mixture_of_other_formulas": [{"formula": "InTa3S6", "space_group": "P6_3/mcm", "share_of_atoms": 0.714, "formation_energy_eV_per_atom": -1.148, "structure_is_by_analogy": true}, {"formula": "InTaS2", "space_group": "P-6m2", "share_of_atoms": 0.286, "formation_energy_eV_per_atom": -1.008, "structure_is_from": "the Materials Project"}], "energy_above_that_mixture_meV_per_atom": 1}, "notes_on_the_results": {"notes": ["Through its 6 S, In shares faces with 2 Ta, edges with 2 In, and corners with 12 Ta. Through its 6 S, Ta shares a face with 1 In, edges with 6 Ta, and corners with 6 In.", "No lower state came from starting with parallel or opposed spins."]}, "run_times": {"relaxation_and_ground_state": ["r²SCAN single point, 7 runs (7 atoms): from 11 s (240 k-points, light settings) to 27 s (240 k-points, spin-polarised, light settings) on 4 vCPUs (AMD EPYC), summing to 2.1 min.", "r²SCAN single point, 4 runs (14 atoms, spin-polarised, light settings): from 10 s (120 k-points) to 18 s (144 k-points) on 16 vCPUs (AMD EPYC), summing to 58 s.", "r²SCAN relaxation, 2 runs (7 atoms): 16 s (288 k-points, 6 steps) and 20 s (768 k-points, 5 steps) on 16 vCPUs (AMD EPYC).", "r²SCAN single point with band energies (7 atoms, 320 k-points, bands at 258 k-points): 20 s on 16 vCPUs (AMD EPYC).", "r²SCAN single point with density of states (7 atoms, 135 k-points, 1,080-point k-mesh for the density of states): 33 s on 4 vCPUs (AMD EPYC).", "r²SCAN+SOC single point with density of states (7 atoms, 135 k-points, 1,080-point k-mesh for the density of states): 32 s on 16 vCPUs (AMD EPYC).", "Together these used 50 vCPU-minutes."]}}